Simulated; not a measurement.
{"formula": "CsIO3", "space_group": "R3m", "property": "effective masses", "method": {"name": "r²SCAN without spin–orbit coupling or phonons, as the bare bands' conductivity masses, averaged over each edge's carriers at 300 K", "program": "The DFT code and BoltzTraP2 26.3.1", "known_error": "In our tests against HSE06 with spin–orbit coupling, r²SCAN's mean masses were 8% off for the electrons of 12 semiconductors and 13% off for the holes of nine, which were mostly too light."}, "notes": ["A carrier's mass is the harmonic mean over directions.", "The distance to the next band is the least at one k-point, among the states within 0.1 eV of the edge.", "Spin–orbit coupling on its heavy atoms can change the masses markedly.", "Coordinates of k are in the reciprocal axes of the conventional cell.", "The remaining notes are on the crystal's structure and ground state.", "The gap in r²SCAN is typically 20 to 30% too narrow, by our tests.", "With spin–orbit coupling a gap in r²SCAN is usually too narrow, so it needn't be nearer the real one than the gap without."], "values": {"electron_mass_mₑ": 0.7, "electron_masses_by_direction_mₑ": {"in the ab plane": 0.72, "along c": 0.66}, "electron_density_of_states_mass_mₑ": 1.2, "effective_density_of_conduction_states_at_300_K_per_cm3": 3.2e+19, "conduction_bottom_at": "zone-boundary point k = (0, 1, 0.5)", "distance_to_the_next_conduction_band_eV": 0.0, "hole_mass_mₑ": 1.3, "hole_masses_by_direction_mₑ": {"in the ab plane": 1.7, "along c": 0.84}, "hole_density_of_states_mass_mₑ": 1.2, "effective_density_of_valence_states_at_300_K_per_cm3": 3.4e+19, "valence_top_at": "zone-boundary point k = (0, 1, 0.5)", "distance_to_the_next_valence_band_eV": 0.46}, "structure": {"cell": {"a": 6.632, "c": 8.122}, "sites": [["Cs", "3a", 0, 0, 0], ["I", "3a", 0, 0, 0.4823], ["O", "9b", 0.1399, 0.8601, 0.3787]], "relaxed_in": "r²SCAN", "starting_structure": "a calculated one from the Open Quantum Materials Database"}, "ground_state": {"method": "r²SCAN", "program": "dft", "energy_above_hull_meV_per_atom": 0, "magnetic_order": "none"}, "notes_on_the_results": {"notes": ["Two bands meet at the conduction bottom."]}, "run_times": {"this_property": ["r²SCAN single point with band energies, 6 runs (5 atoms, 108 k-points): from 8 s (bands at 58 k-points) to 12 s (bands at 320 k-points) on 4 vCPUs (AMD EPYC), summing to 63 s.", "BoltzTraP2, band interpolation and Boltzmann transport (5 atoms, 3 bands, 434 irreducible k-points): 18 s on 4 vCPUs (AMD EPYC).", "Together these used 5.4 vCPU-minutes."]}}